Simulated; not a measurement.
{"property": "binding of a point defect to a dislocation", "host": "GaAs", "host_structure": "zinc-blende", "dislocation": "90° Shockley partial", "burgers_vector": "1/6⟨112⟩, 2.31 Å long", "line": "⟨110⟩", "glide_plane": "{111}", "core": "Ga core", "form": "glide set, with the double-period reconstruction", "defect": "interstitial Li", "series": ["Interstitials at the 90° Shockley partial (Ga core; double period) in GaAs, by defect", "Interstitial Li at the dislocations of GaAs, by dislocation"], "definition": "The defect's energy in the perfect crystal less that at its best place found at the core, each over the same cell without it, so that a positive value means attraction. The defect is defined by the atoms added and removed, and may take any shape. The main value has the Fermi level at the middle of each method's own gap, and on each side the charge that HSE06 makes stable there, among those found. The cores' own bands keep their filling.", "cell": "A periodic cell of 576 atoms, 16.0 Å long along the line, has two straight dislocations of opposite sign, joined by a ribbon of intrinsic stacking fault. Each lies 20 Å from the nearest other, and the cell was strained to cancel its mean stress, except along the line. The two cores are chemically unlike, and can carry opposite charges, which shifts each one's electrostatic potential. One dislocation takes the defect.", "method": "Plane-wave PAW DFT in our DFT code, at 0 K, with no vibrations or spin–orbit coupling. Every run has a cutoff of 330 eV (the middle of its fade, and below the program's default for many elements), with our DFT code's larger frozen core for As, and Gaussian smearing of 0.01 eV. r²SCAN relaxed the structures, at its own lattice. The values in HSE06 and a dielectric-dependent r²SCAN hybrid (8.6% exact exchange, which is 1/ε∞ in r²SCAN) are single points on those. Each supercell's energy follows our DFT code's search for lower electronic states, magnetic ones included. The reference is a perfect supercell of 576 atoms with the same length along the line. Forces are under 0.02 eV/Å, at the k-point (¼, ¼, ¼). Charged cells have Kumagai and Oba's correction, with r²SCAN's static permittivity (a mean of 13.7), and the two cells are aligned by the potential at the atoms farthest from the cores. A charge counts only where our own test finds its carriers bound to the defect, and not spread through the cell or along a core. A carrier that only a hybrid's own relaxation would trap is missed.", "search": "At the core the learned potential PET-MAD made 96 relaxations, from unlike hollows and other places and from random leaps. At each charge of the main search another learned potential relaxed 76 starts. In 120 more in all, the interstitial had changed places with a near atom. DFT relaxed 14 structures: the lowest of those, and at other charges its own lowest and some with a bond opened. The perfect crystal was searched likewise, with 6 in DFT.", "known_errors": "This kind of calculation missed its small check against measurements. In Si, r²SCAN binds neutral O 44% and neutral B 90% more strongly than measured, and neutral Au 53% more weakly, though measurements average over sites. A weaker check of sites, mostly against images of nitride alloys, passed with 9 of 10: in eight cases in GaN, AlN and diamond (four from one experiment) r²SCAN puts the solute on the observed side of the core, as its size alone would, and in GaN it picks the dislocation that gathers more Al, but not the one that gathers more Mg. Binding energies in other hosts, and the charge levels, are unchecked. In 15 repeats, a cell with 1.8 times the atoms changed r²SCAN's binding by 0.025 eV (3%) on average, and by up to 0.08 eV (20%) for a charged dopant in GaAs. In 5, a longer line changed it by 0.016 eV (1%) on average. In 29 random cases, two searches from different seeds, one twice as wide and neither with exchanges of atoms, gave main values within 0.05 eV in 25. For a vacancy and an interstitial in SiC they differed by 0.6 and 0.7 eV (19 and 66%). In 6 cases the energy at some charge differed by over 0.1 eV, so the other charges and the levels are less sure. On 67 bindings in 14 semiconductors, r²SCAN in VASP differed by 0.024 eV (2%) on average, and at most by 0.18 eV (43%), for Cu in InP. That leaves out five in which VASP ended in another spin state, and those in which it gave no value. In 58 tests of r²SCAN, PBEsol and RPBE on small cells, these settings gave forces within 0.5% of those at 600 eV with the default cores.", "doubts": ["A charged defect's binding here includes the electrostatic potential of a charged line, which depends on the distance to the other core, and in a real crystal on its screening."], "charge": {"at_the_core": 1, "in_the_perfect_crystal": 1}, "binding_energy_eV": {"r²SCAN": 0.59, "HSE06": 0.59, "dielectric-dependent r²SCAN hybrid": 0.61}, "agreement": "All find attraction. They span 0.02 eV, or 3% of their mean size.", "by_charge": {"+3": {"r²SCAN at the core": "4 As + 6 Ga at 2.64–3.29 Å, 0.0 μB, but not stable while the clean core is neutral, so the core itself may hold these carriers", "r²SCAN in the perfect crystal": "leaves holes in a band"}, "+2": {"r²SCAN at the core": "4 As + 6 Ga at 2.63–3.28 Å, 1.0 μB, but not stable while the clean core is neutral, so the core itself may hold these carriers", "r²SCAN in the perfect crystal": "not calculated"}, "+1": {"r²SCAN at the core": "4 As + 5 Ga at 2.63–3.10 Å, 0.0 μB", "r²SCAN in the perfect crystal": "4 As + 6 Ga at 2.50–2.90 Å, 0.0 μB", "binding_eV": {"r²SCAN": 0.59, "HSE06": 0.59}}, "0": {"r²SCAN at the core": "leaves electrons in a band", "r²SCAN in the perfect crystal": "leaves electrons in a band"}, "−1": {"r²SCAN at the core": "changes the other dislocation's bonds, probably by passing carriers to it", "r²SCAN in the perfect crystal": "leaves electrons in a band"}}, "charge_levels": {"about": "Transitions between the charges that count, in eV above the perfect crystal's valence edge, so with no shallow, hydrogen-like ones. HSE06 has only the charges that r²SCAN makes stable in or near its gap, at the core or in the crystal. The core's are given only within the window in which the clean core stays neutral, as judged by the clean array's bands and by opening a bond to trap two carriers. Here it's narrowed by a deeper trap, which separate runs found by relaxing a guest's charged form without the guest.", "r²SCAN": {"crystal's_gap": 0.96, "in_the_perfect_crystal": "none found", "window": [0.25, 0.82], "at_the_core": "none found", "binding_eV_with_the_Fermi_level_at_the_window's_ends": [0.59, 0.59]}, "HSE06": {"crystal's_gap": 1.36, "in_the_perfect_crystal": "none found", "window": [0.48, 1.19], "at_the_core": "none found", "binding_eV_with_the_Fermi_level_at_the_window's_ends": [0.59, 0.59]}}, "by_place": {"about": "r²SCAN's binding at each unlike place that it relaxed, with the charge +1 there and in the perfect crystal.", "columns": ["x from the core's middle (Å)", "y", "the clean site's volume (% over the crystal's)", "nearest atoms", "binding (eV)"], "rows": [[1.4, -0.8, 2.9, "4 As + 5 Ga at 2.63–3.10 Å", 0.59], [-1.5, 0.7, 1.0, "4 Ga + 4 As at 2.58–3.04 Å", 0.59], [1.4, 0.7, 0.9, "4 Ga + 4 As at 2.57–3.03 Å", 0.58], [-1.5, -0.7, 1.5, "3 As + 5 Ga at 2.61–3.14 Å", 0.54]]}, "structures_in_r²SCAN": {"about": "Of the main states. Atoms are given in Å from the guest, with z along the line, and at the core y normal to {111}. The crystal's nearest neighbours are 2.45 Å apart. An interstitial's clean site is the six nearest atoms of the clean cell. A Löwdin charge depends on its basis, and suits only a comparison of the two places.", "clean_core": {"period_ang": 8.02, "in_8.02_ang_of_line": {"rings_of_3_4_5_or_7_atoms": {"5": 4, "7": 8}, "atoms_without_their_four_usual_neighbours": {"Ga bonded to 3 As and 1 Ga": 4}}, "shortest_and_longest_bonds_ang": {"Ga–As": [2.4, 2.6], "Ga–Ga": [2.47, 2.47]}, "least_and_greatest_bond_angle_deg": [92, 136]}, "at_the_core": {"ang_from_the_core's_middle": 1.6, "side": "away from the extra half-plane (stretched)", "clean_site's_Voronoi_volume_percent_over_the_crystal's": 2.9, "electron's_potential_energy_at_the_clean_site_over_the_far_atoms'_eV": 0.44, "nearest_atoms": "4 As + 5 Ga at 2.63–3.10 Å", "host_atoms_that_moved_over_0.3_bonds": 0, "Lowdin_charge_e": 0.77, "moment_added_to_the_cell_muB": 0.0, "charge_correction_eV": 0.05, "atoms": ["Li 0.00 0.00 0.00", "As 2.59 0.46 -0.05", "As -2.22 0.39 1.40", "As -0.65 0.44 -2.60", "Ga -2.18 1.44 -0.97", "As -0.16 -2.78 -0.23", "Ga 1.54 1.43 2.08", "Ga 1.69 1.21 -2.22", "Ga 2.30 -2.02 -0.19", "Ga -1.61 -2.02 1.71", "Ga -1.22 -1.97 -2.34", "Ga -0.75 1.40 3.07", "As -1.46 3.73 -0.34"]}, "in_the_perfect_crystal": {"nearest_atoms": "4 As + 6 Ga at 2.50–2.90 Å", "host_atoms_that_moved_over_0.3_bonds": 0, "Lowdin_charge_e": 0.76, "moment_added_to_the_cell_muB": 0.0, "charge_correction_eV": 0.06, "atoms": ["Li 0.00 0.00 0.00", "As 0.00 -2.50 0.00", "As -1.18 0.84 -2.04", "As 2.36 0.84 0.00", "As -1.18 0.84 2.04", "Ga 2.36 -1.67 0.00", "Ga -1.18 -1.67 -2.04", "Ga 1.18 1.67 -2.04", "Ga -1.18 -1.67 2.04", "Ga 1.18 1.67 2.05", "Ga -2.36 1.67 0.00"]}}, "run_times": ["r²SCAN relaxation of the host alone in the dipole's cell, with a search for lower electronic states, in our DFT code (576 atoms): 49 s on one H100.", "a search of a defect's sites and shapes, with the learned potential PET-MAD, 2 runs (576 atoms): 350 to 365 s each on 16 vCPUs (AMD EPYC).", "r²SCAN relaxation of the defect in the dipole's cell, with a search for lower electronic states, in our DFT code, 14 runs (577 atoms): 48 to 191 s each on one H100.", "relaxations with a learned potential, and not DFT, 12 runs (577 atoms): 4 to 22 s each on one shared H100.", "r²SCAN relaxation of the host after the guest has left, in the dipole's cell, with a search for lower electronic states, in our DFT code (576 atoms): 85 s on one H100.", "HSE06 single point of the defect in the dipole's cell, with a search for lower electronic states, in our DFT code, 2 runs (577 atoms): 101 to 103 s each on one H100.", "HSE06 single point of the host alone in the dipole's cell, with a search for lower electronic states, in our DFT code (576 atoms): 87 s on one H200.", "r²SCAN relaxation of carriers that the clean core traps, in the dipole's cell, with a search for lower electronic states, in our DFT code, 2 runs (576 atoms): 49 to 93 s each on one H200.", "HSE06 single point of carriers that the clean core traps, in the dipole's cell, with a search for lower electronic states, in our DFT code (576 atoms): 87 s on one H200.", "dielectric-dependent r²SCAN hybrid single point of the defect in the dipole's cell, with a search for lower electronic states, in our DFT code (577 atoms): 129 s on one H100.", "dielectric-dependent r²SCAN hybrid single point of the host alone in the dipole's cell, with a search for lower electronic states, in our DFT code (576 atoms): 120 s on one H200.", "r²SCAN relaxation of the host alone in the perfect supercell, with a search for lower electronic states, in our DFT code (576 atoms): 41 s on one H100.", "r²SCAN relaxation of the defect in the perfect supercell, with a search for lower electronic states, in our DFT code, 6 runs (577 atoms): 44 to 96 s each on one H100.", "HSE06 single point of the defect in the perfect supercell, with a search for lower electronic states, in our DFT code (577 atoms): 100 s on one H100.", "HSE06 single point of the host alone in the perfect supercell, with a search for lower electronic states, in our DFT code (576 atoms): 87 s on one H200.", "dielectric-dependent r²SCAN hybrid single point of the defect in the perfect supercell, with a search for lower electronic states, in our DFT code (577 atoms): 126 s on one H100.", "dielectric-dependent r²SCAN hybrid single point of the host alone in the perfect supercell, with a search for lower electronic states, in our DFT code (576 atoms): 114 s on one H200."]}